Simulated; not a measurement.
{"formula": "TlSc5S8", "space_group": "C2/m", "property": "band gap", "method": {"name": "HSE06, without phonons or spin–orbit coupling, but for the values that name the coupling", "program": "dft", "known_error": "In our tests on 150 semiconductors to which it gave 1 to 4 eV, HSE06 missed the measured gap by 0.3 eV on average, and was up to about 1 eV too narrow in ionic ones."}, "notes": ["The change that spin–orbit coupling makes to the gap is from HSE06 made self-consistent with it.", "In our tests on 16 gaps under 4 eV, HSE06 with the coupling was 0.2 eV narrower than measured on average, and it can be 1 eV narrower in an ionic crystal.", "Coordinates of k are in the reciprocal axes of the conventional cell."], "values": {"band_gap_eV": 2.41, "gap_type": "indirect", "valence_top_at": "Γ", "conduction_bottom_at": "zone-boundary point k = (0.5, 0.5, 0)", "least_direct_gap_eV": 2.65, "least_direct_gap_at": "Γ", "band_gap_with_spin_orbit_eV": 2.3, "least_direct_gap_with_spin_orbit_eV": 2.63}, "structure": {"cell": {"a": 19.15, "b": 3.724, "c": 9.145, "beta": 104.8}, "sites": [["Tl", "2a", 0, 0, 0], ["Sc", "2d", 0, 0.5, 0.5], ["Sc", "4i", 0.1556, 0, 0.4561], ["Sc", "4i", 0.2038, 0, 0.8417], ["S", "4i", 0.0782, 0, 0.6485], ["S", "4i", 0.2677, 0, 0.3505], ["S", "4i", 0.3312, 0, 0.0078], ["S", "4i", 0.4187, 0, 0.6889]], "relaxed_in": "r²SCAN", "starting_structure": "a calculated one from the Alexandria database"}, "ground_state": {"method": "r²SCAN", "program": "dft", "energy_above_hull_meV_per_atom": 15, "band_gap_eV": 1.8, "band_gap_with_spin_orbit_eV": 1.72, "magnetic_order": "none"}, "run_times": {"this_property": ["HSE06 single point with band energies (14 atoms, 36 k-points, bands at 3 k-points): 32 s on 16 vCPUs (AMD EPYC).", "HSE06 single point with band energies (14 atoms, 15 k-points, bands at 1 k-point): 12 s on 16 vCPUs (AMD EPYC).", "HSE06+SOC single point with band energies (14 atoms, 15 k-points, bands at 1 k-point): 37 s on 16 vCPUs (AMD EPYC).", "Together these used 22 vCPU-minutes."]}}